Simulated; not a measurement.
{"formula": "La4PdGe3", "space_group": "Pmm2", "property": "magnetic ground state among collinear orders", "method": {"name": "r²SCAN", "program": "dft", "known_error": "On metals with no moment on V to Ni or in an f shell in our tests, it told rightly whether a magnet has a net moment or is an antiferromagnet in 4 of 7, gave moments to 7 of 18 that have no magnetic order, and made weak magnets' moments several times too large. Its competing phases and elements may have used any of our builds. Put on one zero, their energies agreed within 0.13 meV per atom in nine of ten, but about one magnetic run in fifty ended in another state."}, "notes": ["The moments are spins alone, and a site's is that within a sphere whose radius is about 0.4 of its atom's shortest bond.", "A label such as La2 counts that element's sites, in the structure's order.", "The polarisation is averaged over about 0.1 eV."], "caution": "Some of these results are doubtful; see the notes after them.", "values": {"magnetic_order": "ferromagnetic", "kind_of_order_is_decided_in_this_method": false, "net_moment_μB_per_formula_unit": 0.8, "magnetisation_T": 0.043, "site_moments_μB": {"La2": 0.12, "La3": 0.14, "La4": [0.05, -0.05]}, "spin_polarisation_at_fermi_level_percent": 7, "list_of_orders": [{"order": "parallel spins", "energy_meV_per_magnetic_atom": -3.0}, {"order": "no moments", "energy_meV_per_magnetic_atom": 21}]}, "structure": {"cell": {"a": 4.265, "b": 4.414, "c": 11.474}, "sites": [["La", "1a", 0, 0, 0], ["La", "1b", 0, 0.5, 0.4974], ["La", "1c", 0.5, 0, 0.7177], ["La", "1d", 0.5, 0.5, 0.2272], ["Pd", "1a", 0, 0, 0.2834], ["Ge", "1b", 0, 0.5, 0.7842], ["Ge", "1c", 0.5, 0, 0.4352], ["Ge", "1d", 0.5, 0.5, 0.9341]], "relaxed_in": "r²SCAN", "starting_structure": "a calculated one from the Alexandria database"}, "ground_state": {"method": "r²SCAN", "program": "dft", "energy_above_hull_meV_per_atom": 94}, "notes_on_the_results": {"notes": ["By their coarse meshes of k-points, the list's energies can be several meV off.", "The magnetic order is undecided, since the lowest states are too close to rank with confidence. One of them has a net moment of 1.2 μB per formula unit, and the values are for another. DFT often gives a metal weak moments that the real one lacks, so this one's may not be real.", "No state is clearly lower than this one, of those found from ten collinear starts. The list's distances and energies, per magnetic atom, are from rougher runs with fewer k-points, on the structure relaxed from parallel spins. With the full k-points, and relaxed only where that promised a gain, the best other state lies 17.6 meV per magnetic atom higher. One rougher run, whose opposed spins are slight within the atomic spheres, ended 0.1 meV per magnetic atom above parallel spins, and isn't counted among the other states. So parallel spins may lead by less or not at all. The atoms that count as magnetic here are half of the La."]}}